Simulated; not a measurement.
{"formula": "AgZr6N4", "space_group": "Cmcm", "property": "electric field gradients and quadrupole couplings", "method": {"name": "r²SCAN", "program": "dft", "known_error": "In our tests on 74 crystals, 83 quadrupole couplings of various elements lay typically 10% from the measured ones, and within 25% four times in five, though small ones can be far off."}, "notes": ["The gradients are for atoms at rest. Vzz is the tensor's principal value of largest size. A coupling is the size of eQVzz/h, for the isotope's tabulated quadrupole moment Q (Stone, IAEA, INDC(NDS)-0833, 2021). A site's number counts its element's sites in the structure's order."], "caution": "Some of these results are doubtful; see the notes after them.", "structure": {"cell": {"a": 3.322, "b": 11.137, "c": 17.348}, "sites": [["Ag", "4c", 0, 0.1571, 0.25], ["Zr", "4a", 0, 0, 0], ["Zr", "4c", 0, 0.8555, 0.25], ["Zr", "8f", 0, 0.2776, 0.0785], ["Zr", "8f", 0, 0.4651, 0.6466], ["N", "8f", 0, 0.0947, 0.6201], ["N", "8f", 0, 0.3608, 0.5387]], "relaxed_in": "r²SCAN", "starting_structure": "a calculated one from the Alexandria database"}, "values": {"sites": {"Ag": {"Vzz_1e21_V_per_m2": 7.57, "asymmetry": 0.32}, "Zr1": {"Vzz_1e21_V_per_m2": -4.0, "asymmetry": 0.27, "isotope": "91Zr", "quadrupole_coupling_size_MHz": 17.0, "highest_NQR_line_MHz": 5.03}, "Zr2": {"Vzz_1e21_V_per_m2": 3.23, "asymmetry": 0.97, "isotope": "91Zr", "quadrupole_coupling_size_MHz": 13.8, "highest_NQR_line_MHz": 3.66}, "Zr3": {"Vzz_1e21_V_per_m2": -1.96, "asymmetry": 0.14, "isotope": "91Zr", "quadrupole_coupling_size_MHz": 8.34, "highest_NQR_line_MHz": 2.49}, "Zr4": {"Vzz_1e21_V_per_m2": -2.18, "asymmetry": 0.6, "isotope": "91Zr", "quadrupole_coupling_size_MHz": 9.29, "highest_NQR_line_MHz": 2.63}, "N1": {"Vzz_1e21_V_per_m2": -0.23, "asymmetry": 0.35, "Vzz_axis": "at 48° to its shortest bond (to Zr)", "isotope": "14N", "quadrupole_coupling_size_MHz": 0.112, "highest_NQR_line_MHz": 0.094}, "N2": {"Vzz_1e21_V_per_m2": -1.21, "asymmetry": 0.19, "Vzz_axis": "towards a neighbouring Zr", "isotope": "14N", "quadrupole_coupling_size_MHz": 0.599, "highest_NQR_line_MHz": 0.478}}}, "ground_state": {"method": "r²SCAN", "program": "dft", "energy_above_hull_meV_per_atom": 37, "magnetic_order": "none"}, "notes_on_the_results": {"notes": ["By Löwdin's projections, N1's p orbital along the axis of Vzz holds 1.41 electrons, and the two across it 1.40 each on average; N2's p orbital along the axis of Vzz holds 1.42 electrons, and the two across it 1.41 each on average. These counts move charge from anions to cations, so they compare only between sites with like neighbours, and to about 0.03 electron. In our tests an imbalance of under 0.2 electron followed the gradient poorly.", "At Ag, Zr1, Zr2, Zr3 and Zr4, a coarser mesh of k-points may change the gradient by up to a quarter, or by 0.04 × 10²¹ V/m² where it is small.", "Where the asymmetry is near 1, Vzz's sign and axis say little."]}, "run_times": {"this_property": ["r²SCAN single point with electric field gradients, 2 runs (22 atoms): 11 s (300 k-points) and 40 s (588 k-points) on 16 vCPUs.", "r²SCAN single point (22 atoms, 300 k-points): 32 s on 16 vCPUs (Intel Xeon).", "Together these used 22 vCPU-minutes."]}}